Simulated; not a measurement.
{"formula": "PbO", "space_group": "Aem2", "property": "dielectric response", "method": {"name": "r²SCAN perturbation theory for the field, and r²SCAN+rVV10 finite displacements for the vibrations, at 0 K", "program": "dft", "known_error": "In our tests of r²SCAN on salts of Pb or Bi, without spin–orbit coupling, no electronic permittivity under 10 was compared with a measurement."}, "notes": ["r²SCAN can greatly overstate the polar distortion of a salt of Pb or Bi, and the frequencies and the static permittivity may then be well off.", "The indices and the reflectance, at normal incidence, hold well below the gap and above the vibrations, and the polarisability is by Clausius and Mossotti's relation. A single permittivity is a mean over directions, and the single index and the reflectance follow from the mean electronic permittivity. The principal indices are listed lowest first, and the birefringence is their spread.", "Tensors have x along a and y in the plane of a and b, and a Born tensor is that of the atom at its site's listed position, with a row for each direction of the field.", "The listed frequencies are harmonic, at Γ and transverse, with each degenerate set given once. Stability away from Γ wasn't calculated.", "The remaining notes are on the crystal's structure and ground state.", "The gap in r²SCAN+rVV10 is typically 20 to 30% too narrow, by our tests.", "With spin–orbit coupling a gap in r²SCAN+rVV10 is usually too narrow, so it needn't be nearer the real one than the gap without."], "caution": "Some of these results are doubtful; see the notes after them.", "structure": {"cell": {"a": 6.057, "b": 4.871, "c": 5.07}, "sites": [["Pb", "4c", 0.229, 0.25, 0], ["O", "4c", 0.1344, 0.25, 0.444]], "relaxed_in": "r²SCAN+rVV10", "starting_structure": "a calculated one from the Open Quantum Materials Database"}, "values": {"static_permittivity": null, "electronic_permittivity": 6.74, "ionic_permittivity": null, "refractive_index": 2.6, "principal_refractive_indices": [2.445, 2.634, 2.7], "birefringence": 0.255, "reflectance_below_the_gap": 0.197, "electronic_polarisability_Å3_per_formula_unit": 5.86, "static_permittivity_tensor": null, "electronic_permittivity_tensor": [[5.98, 0, 0], [0, 7.29, 0], [0, 0, 6.94]], "born_charges_e": [{"site": "Pb", "mean": 3.06, "tensor": [[2.47, 0, -0.11], [0, 3.49, 0], [0.24, 0, 3.23]]}, {"site": "O", "mean": -3.06, "tensor": [[-2.47, 0, 0.36], [0, -3.49, 0], [0.5, 0, -3.23]]}], "infrared_active_frequencies_cm-1": [33, 65, 137, 193, 300, 419, 438], "permittivity_that_each_adds": null, "other_optical_frequencies_cm-1": [47, 285], "highest_polar_longitudinal_frequency_cm-1": 533}, "measured": ["Measured on PbO (litharge, P4/nmm): refractive index 2.665.", "Measured on PbO (phase not stated): refractive index 2.51 (at 590 nm).", "Measured on PbO (phase not stated): size of the birefringence 0.13.", "Measured on PbO (massicot, Pbcm): size of the birefringence 0.2 (at 671 nm, greatest minus least index, Li light)."], "ground_state": {"method": "r²SCAN+rVV10", "program": "dft", "energy_above_hull_meV_per_atom": 36, "magnetic_order": "none"}, "notes_on_the_results": {"notes": ["Light that passes straight through the layers has indices of 2.634 and 2.700, which differ by 0.067.", "The static permittivity is too unsure to count as a result. A polar vibration, at 33 cm⁻¹, is too near zero to tell whether the crystal would distort, since for such a vibration a real frequency under 41 cm⁻¹ can't be told from an imaginary one. As calculated, the static permittivity would be 8.86 along a, 979 along b and 33.3 along c, with a mean of 340. The polar vibrations' mean frequency, weighted by what each adds and taken over inverse squares, is only roughly 34 cm⁻¹.", "The lowest optical vibration's kinetic energy is 93% O, and the highest one's 93% O.", "In this method a strain lowers the structure's energy, so it is mechanically unstable, and these values are for it undistorted.", "The remaining notes are on the crystal's structure and ground state.", "The crystal lies 36 meV per atom above another structure of this formula, a measured one (COD 9012701) in space group P4/nmm."]}, "run_times": {"this_property": ["r²SCAN+rVV10 finite-difference Γ-point phonons with their ground state (4 atoms, 192 k-points): 26 s on 16 vCPUs (Intel Xeon).", "r²SCAN DFPT permittivity and Born charges with their ground state (4 atoms, 192 k-points, further k-points of its own for the field's response): 45 s on 4 vCPUs (Intel Xeon).", "Together these used 9.9 vCPU-minutes."]}}